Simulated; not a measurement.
{"material": "amorphous Ge₃₅Se₆₅", "nominal_atomic_percent": {"Ge": 35.0, "Se": 65.0}, "how_its_cells_were_made": "A learned potential (a NEP) cooled 6 melts of about 100 atoms (starting temperature 1200 K) at 0.7 K/ps, under 0.3 GPa, and another, PET-MAD, annealed them. VASP, in r²SCAN+rVV10 without spin, then relaxed each glass's atoms and volume at 0 K. The melts were cooled under a load, which was chosen to bring six trial glasses near their measured densities. So fast a quench leaves more disorder than a real glass has, and the composition may really crystallise or unmix.", "cell": "Number 3 of 6. One cell's values scatter about the glass's.", "atoms_in_the_cell": {"Ge": 35, "Se": 65}, "structure": {"method": "A learned potential's quench, last relaxed in r²SCAN+rVV10 by our DFT code.", "cubic_cell_side_angstrom": 14.457, "positions_angstrom": {"Ge": [[3.06, 3.26, 13.74], [11.15, 7.51, 4.76], [2.64, 5.82, 5.07], [10.03, 13.33, 7.96], [9.1, 4.06, 12.04], [14.41, 1.52, 14.07], [6.38, 12.28, 13.21], [4.55, 11.21, 7.03], [7.7, 10.04, 11.67], [4.68, 0.8, 13.08], [8.37, 0.74, 12.97], [5.55, 9.93, 3.95], [2.65, 2.63, 7.06], [11.24, 2.42, 5.51], [1.44, 10.37, 8.92], [12.31, 10.51, 3.98], [11.81, 1.7, 12.32], [10.62, 2.67, 8.13], [8.45, 3.16, 3.74], [4.27, 0.13, 7.16], [10.36, 0.51, 4.07], [11.13, 7.91, 2.31], [14.35, 12.33, 1.01], [3.45, 7.17, 7.75], [0.65, 7.98, 11.38], [3.06, 6.2, 11.5], [7.98, 6.6, 3.34], [13.64, 2.93, 7.49], [8.92, 7.03, 10.23], [2.62, 11.45, 5.51], [7.57, 0.39, 6.2], [3.02, 11.31, 2.33], [10.59, 10.14, 9.88], [13.72, 11.2, 11.69], [14.2, 7.23, 3.3]], "Se": [[10.92, 7.85, 9.24], [7.16, 12.24, 10.98], [13.09, 6.14, 5.12], [8.46, 1.07, 2.67], [0.7, 11.34, 6.88], [12.92, 12.51, 13.4], [12.81, 12.75, 4.56], [12.48, 11.56, 9.67], [6.75, 4.63, 2.93], [3.76, 9.52, 8.66], [1.3, 14.38, 0.65], [8.52, 5.16, 8.83], [0.74, 5.64, 11.53], [10.97, 10.27, 2.03], [9.06, 6.39, 12.52], [1.2, 3.63, 8.56], [0.01, 9.59, 3.56], [9.01, 11.07, 8.42], [9.19, 13.25, 5.4], [4.26, 5.74, 9.46], [13.65, 2.36, 5.16], [4.67, 12.83, 8.71], [2.95, 1.84, 11.84], [8.71, 2.84, 14.04], [5.38, 11.65, 2.3], [12.13, 4.69, 7.87], [6.53, 10.33, 6.07], [14.05, 1.33, 11.69], [1.31, 6.89, 6.75], [1.97, 0.38, 6.66], [6.68, 8.44, 2.55], [1.93, 6.39, 2.85], [10.0, 10.0, 12.18], [12.6, 1.12, 8.57], [10.66, 3.97, 3.69], [11.31, 9.58, 5.9], [4.74, 2.22, 8.14], [4.79, 6.64, 5.86], [1.87, 10.72, 0.44], [4.14, 13.0, 13.52], [4.67, 2.1, 0.6], [9.0, 6.77, 5.48], [9.36, 6.66, 1.42], [2.9, 8.53, 11.87], [13.56, 9.07, 12.75], [7.85, 2.74, 6.0], [7.44, 3.7, 10.35], [3.14, 9.47, 4.12], [2.72, 3.48, 4.84], [0.1, 8.46, 9.11], [7.81, 13.58, 0.15], [11.93, 13.8, 2.64], [11.31, 3.75, 11.24], [10.21, 0.03, 11.65], [13.0, 6.85, 1.3], [2.14, 12.99, 3.78], [4.33, 5.21, 13.22], [5.5, 14.19, 5.18], [7.01, 8.43, 10.08], [6.54, 9.97, 13.73], [1.48, 11.73, 10.85], [7.9, 0.15, 8.47], [12.11, 1.83, 0.23], [0.96, 3.63, 0.24], [6.48, 1.03, 11.54]]}}, "density": {"method": "The volume that VASP's r²SCAN+rVV10 gave after the learned potential's quench.", "known_error": "It was about 4% under the measured density in 32 chalcogenide glasses and films.", "g_per_cm3": 4.22}, "thermal_conductivity": {"method": "Calculated by the harmonic theory of Allen and Feldman, in r²SCAN+rVV10 without spin, by our plane-wave PAW DFT code. That relaxed the cell's atoms again at its volume, to 0.003 eV/Å, and found its force constants by perturbation theory, at 300 eV and Γ. They were interpolated to 4×4×4 wavevectors, with the long-ranged forces of the Born charges. A mode's diffusivity sums its couplings to the others by the heat flux, and we gave that sum's delta function a Gaussian's standard deviation of 0.42 meV, which is four spacings of the lower half of the modes. The modes have Bose–Einstein statistics, and the structure is frozen at every temperature. Anharmonicity, the long free paths of sound waves, any electrons' heat and a film's interfaces are left out.", "known_error": "It usually reads low, and it failed its check on changes. For about 35 chalcogenide glasses and films at room temperature, it gave a median of about 0.75 of the measured value, and 0.6 to 1.15 for eight in ten. Most bulk selenides read about 0.7, as did Ge₂Sb₂Te₅, the best-measured film, while one laboratory's films and two Te-rich glasses mostly read high. It followed the changes among bulk Ge–Ga–Se glasses, but among like tellurides it did worse than assuming none. Other temperatures are unchecked, and many such glasses soften or crystallise below 600 K.", "at_300_k_w_per_m_k": 0.145, "along_x_y_and_z_at_300_k_w_per_m_k": [0.154, 0.198, 0.0829], "by_temperature_w_per_m_k": {"100 K": 0.125, "150 K": 0.136, "200 K": 0.141, "250 K": 0.143, "300 K": 0.145, "400 K": 0.147, "500 K": 0.147, "600 K": 0.148}}, "dielectric_response": {"method": "Perturbation theory in r²SCAN+rVV10 by our DFT code, on one shifted k-point, with the ions' part from the harmonic modes at Γ. One soft mode can dominate that part in a cell.", "known_error": "These weren't checked against measurements, and defect levels in a quenched cell's gap can inflate them. In 99 chalcogenide cells the electronic constant was a median 6% above that of a method in VASP, and the static one 9%.", "electronic_dielectric_constant": 6.37, "static_dielectric_constant": 8.75, "mean_born_charges_e": {"Ge": 2.21, "Se": -1.19}}, "run_times": ["r²SCAN+rVV10 relaxation, perturbation theory with a field and Allen–Feldman sums in our DFT code (100 atoms): 981 s on 16 vCPUs (AMD EPYC)."]}